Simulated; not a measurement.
{"title": "Electromigration: the electrons' wind on dissolved Al as it jumps into a vacancy of Ru", "method": "Plane-wave PAW DFT, at 570 eV with a Fermi–Dirac smearing of 0.1 eV and no spin–orbit coupling, in a cell of 72 sites at the cold lattice. r²SCAN relaxed this named jump's ends, from shaken starts, and its path, by a nudged elastic band of five images, and searched its start and top for lower electronic states. Other routes through the crystal weren't searched here. On a spline through that band, and with no further relaxation, 9 images (half of them by symmetry) gave self-consistent Hamiltonians on 6×6×6 k-points, which the program projected on s, p and d orbitals on 2×2×2. The highest energy is that of a parabola through the top three. The wind is from our own script, and not from that program. It sets each Hamiltonian into the infinite crystal, solves for the scattered waves at the Fermi level (broadened by 0.06 eV) to all orders, fills them as a current would with one relaxation time for all, and sums their work on the atom and its yielding neighbours. Between images it interpolates the Hamiltonians by a cubic, and takes more points of that wherever the force peaks. PBEsol, RPBE and LAK take the same path, scaled to each one's own volume of the crystal, and start from the same spin state. This is a jump in the bulk, whereas atoms in a thin line mostly move along its boundaries and faces. LAK's energies aren't given.", "our tests": "From cells of 64 sites to ones of 108 or 125, r²SCAN's K changed by 1 to 11% for the own atoms of Al, Cu and Mo, by 9 µΩ·cm (over half of a value near zero) for Rh's, and by 40% for Ni in NiAl. From about 100 sites to twice as many, it changed by 7% for that jump and by 4% for one of Al in CuAl2. Twice as many images changed it by 2% or less for Mn in Cu and Nb in Al3Nb, by 3 and 12 µΩ·cm (17% and nearly all, of values near zero) for Ir in IrAl and Rh in RhSi, and by 6 to 48% for Co in Cu, Rh, Ir, W and Co2Si, whose electronic state seems to switch on the way. A band of 11 images changed it by at most 5% in five crooked jumps, and twice the broadening raised Mo's by 11%. On unrelaxed jumps in PBEsol, a rough second route through the program's own linear response gave the force at the top within about 15% in Cu and Al and 35% in Mo. The single relaxation time is untested, and matters most where electrons and holes nearly cancel.", "lab check": "This method missed its lab check. Against 14 firmly measured effective charges times resistivities, nearly all in noble or simple metals, the main method had the wrong sign in 1 (sodium, whose cold cell distorted), and erred by a factor of 1.7 on average, with a wrong sign counted as tenfold. Against 14 less certain ones it had the wrong sign in 4, and the factor was 3.3. In transition metals its sign was wrong in 3 of 4. Most measurements include the direct force, and laboratories differ severalfold. We found none for Ru, Mo, Rh, Ir, W or a compound.", "host": {"formula": "Ru", "structure": "hcp", "space group": "P6_3/mmc (194)", "a, b and c in r²SCAN, Å": [2.705, 2.705, 4.264]}, "jump": {"sites": "from the Ru site to another", "length, Å": 2.7, "in units of a, b and c": [1.0, 1.0, 0.0], "its path, in r²SCAN": "With its copies this jump leads only within layers."}, "result": {"about": "K is the current's work over the whole jump, divided by the jump's length, the charge e and the current density. It's negative where the atom is pushed along the electrons' flow, towards the anode, and K over the metal's resistivity is the wind's part of this jump's effective charge Z*. The field's direct force isn't in it. An element's measured Z* combines all the jumps that carry it through the crystal, and a solute's also has the flow of vacancies around it.", "the wind's coefficient K, in µΩ·cm, for a current along the jump": {"r²SCAN": 67, "PBEsol": 65, "RPBE": 68, "LAK": 68}, "K with the Fermi level 0.05 eV lower and higher, in r²SCAN": [67, 66], "direction": "As calculated, with the current along the jump, the wind pushes it against the electrons' flow in each method, and their range is 4% of their mean. K's real sign may be the opposite, since this method often had the wrong sign against the few, uncertain measurements in transition metals.", "the size of its mean force at 10 MA/cm², in r²SCAN, eV/µm": 0.067, "the highest energy over the start, with no current, eV": {"r²SCAN": 0.84, "PBEsol": 0.84, "RPBE": 0.77}, "rates": {"about": "The common logarithm of (kT/h) exp(−E/kT), per second, for this jump once the vacancy is there, with the highest energy as E. The prefactor is assumed, so it may be a power of ten or two off. In our tests, larger cells changed such barriers by up to 7%, or by up to about 2.5 powers of ten at 105 °C.", "105 °C": {"r²SCAN": 1.7, "PBEsol": 1.7, "RPBE": 2.6}, "400 °C": {"r²SCAN": 6.9, "PBEsol": 6.9, "RPBE": 7.4}}}, "along the path, in r²SCAN": {"the atom's progress along the jump at each image, Å": [0.04, 0.35, 0.68, 1.02, 1.35, 1.69, 2.03, 2.36, 2.67], "energy at each image, eV": [0.0, 0.16, 0.48, 0.75, 0.84, 0.75, 0.48, 0.16, 0.0], "K in each stretch between images, µΩ·cm": [131, 85, 41, 22, 22, 41, 86, 131], "its nearest atoms in r²SCAN, Å": {"at the start": ["2 Ru at 2.65", "2 Ru at 2.66", "3 Ru at 2.68", "1 Ru at 2.71", "1 Ru at 2.73", "1 Ru at 2.75", "1 Ru at 2.79"], "at the top": ["1 Ru at 2.37", "2 Ru at 2.45", "1 Ru at 2.52"]}, "the whole defect's resistivity, µΩ·cm per at.%": {"by our script, with Ziman's formula, along the jump": {"at the start": 10.8, "at the middle image": 11.1}, "at the start, as a mean over directions": {"by that formula": 11.7, "by the program's own solver, in r²SCAN": 11.5}}}, "series": ["The electrons' wind on dissolved Al in conductors for wiring", "The electrons' wind on atoms that jump 2.70 Å into a vacancy of Ru"], "structures, in r²SCAN": {"crystal": {"primitive vectors, Å": [[2.7045, 0.0, 0.0], [-1.3523, 2.3422, 0.0], [0.0, 0.0, 4.2635]], "atoms, Å": ["Ru 0 1.5615 1.0659", "Ru 1.3523 0.7807 3.1976"], "supercell, in primitive vectors": [[2, 4, 0], [-4, -2, 0], [0, 0, 3]]}, "the jump's two sites, Å": [[0.0, 1.5615, 1.0659], [1.3523, 3.9036, 1.0659]], "the atom and its nearest at the start, from its first site": ["Al 0.004 0.042 0", "Ru 1.352 -0.759 2.14", "Ru 1.352 -0.76 -2.141", "Ru 0.015 1.586 2.162", "Ru 0.015 1.586 -2.162", "Ru -1.358 2.35 0", "Ru -1.351 -0.792 -2.158", "Ru -1.352 -0.792 2.158", "Ru -2.709 0.008 0", "Ru 2.734 0.008 0", "Ru 1.344 -2.354 0", "Ru -1.364 -2.385 0", "Ru 2.669 1.579 2.119", "Ru 2.669 1.578 -2.12", "Ru -2.708 1.556 2.132", "Ru -2.709 1.555 -2.132", "Ru -0.002 -3.116 2.126", "Ru -0.002 -3.117 -2.127", "Ru -0.001 0.006 4.252", "Ru -0.001 0.006 -4.252"], "the atom and its nearest at the top, from its first site": ["Al 0.807 1.101 0", "Ru 2.856 -0.088 0", "Ru -0.036 1.583 2.245", "Ru -0.036 1.583 -2.245", "Ru -1.382 2.36 0", "Ru 2.669 1.567 2.116", "Ru 2.669 1.567 -2.117", "Ru 1.33 -0.752 2.114", "Ru 1.33 -0.753 -2.115", "Ru 4.057 2.346 0", "Ru 1.351 -2.343 0", "Ru 1.37 3.871 2.125", "Ru 1.371 3.871 -2.124", "Ru -1.317 -0.782 -2.125", "Ru -1.317 -0.782 2.126", "Ru 0.029 4.663 -0.001", "Ru -2.672 -0.012 0", "Ru 2.73 4.701 0", "Ru -1.353 -2.372 0"]}, "run_times": ["r²SCAN relaxation of the perfect crystal (2 atoms): 9 s on 8 vCPUs (AMD EPYC).", "r²SCAN relaxations and nudged elastic band in the DFT code (71 atoms): 4,095 s on 16 vCPUs (AMD EPYC).", "r²SCAN single points along a jump, with their models in local orbitals, in the DFT code (71 atoms): 1,794 s on 16 vCPUs (AMD EPYC).", "PBEsol stresses of the perfect crystal, for its volume, in the DFT code (2 atoms): 14 s on 8 vCPUs (AMD EPYC).", "PBEsol single points along a jump, with their models in local orbitals, in the DFT code (71 atoms): 2,586 s on 16 vCPUs (Intel Xeon 6975P-C).", "RPBE stresses of the perfect crystal, for its volume, in the DFT code (2 atoms): 15 s on 8 vCPUs (AMD EPYC).", "RPBE single points along a jump, with their models in local orbitals, in the DFT code (71 atoms): 1,995 s on 16 vCPUs (Intel Xeon).", "LAK stresses of the perfect crystal, for its volume, in the DFT code (2 atoms): 19 s on 8 vCPUs (AMD EPYC).", "LAK single points along a jump, with their models in local orbitals, in the DFT code (71 atoms): 2,514 s on 16 vCPUs (Intel Xeon).", "r²SCAN residual resistivity in the DFT code (71 atoms): 357 s on 16 vCPUs (AMD EPYC)."]}